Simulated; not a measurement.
{"formula": "ScRhF6", "space_group": "R-3", "property": "large polarons", "method": {"name": "r²SCAN, by Fröhlich's model and Feynman's solution of it, from the band masses, the Born charges and the vibrations at Γ", "program": "dft", "known_error": "In our tests on six simple semiconductors and halides, the electrons' coupling lay within 20% of the value that follows from measurements in five (listed by Devreese, arXiv:cond-mat/0004497) and was half of it in CuCl (whose measured phonon we took from memory), and holes, edges of d or f bands and compounds of Pb, Bi or Po weren't tested."}, "notes": ["Masses are in electron masses, at the polar phonons' energy from each band edge, and α is the Fröhlich coupling. The model leaves out short-range forces, which can trap a carrier whatever its α.", "Here k is in the reciprocal vectors of the cell that is given.", "The remaining notes are on the crystal's structure and ground state.", "In our tests on compounds of Rh, Ir, Pd, Pt or Au with oxygen or a halogen, the gap in r²SCAN was typically 30 to 50% narrower than HSE06's, which may itself be too wide."], "caution": "Some of these results are doubtful; see the notes after them.", "values": {"electron_frohlich_coupling": null, "electron_polaron_binding_meV": null, "electron_polaron_mass_m_e": null, "hole_frohlich_coupling": null, "hole_polaron_binding_meV": null, "hole_polaron_mass_m_e": null, "mean_longitudinal_polar_phonon_meV": 70}, "structure": {"cell": {"a": 5.125, "c": 13.944}, "sites": [["Sc", "3a", 0, 0, 0], ["Rh", "3b", 0, 0, 0.5], ["F", "18f", 0.0053, 0.3717, 0.2494]], "relaxed_in": "r²SCAN", "starting_structure": "a calculated one, made by putting other elements into a structure from the Materials Project or the Crystallography Open Database and relaxing it with the learned potential PET-OMat"}, "ground_state": {"method": "r²SCAN", "program": "dft", "energy_above_hull_meV_per_atom": 22, "magnetic_order": "none"}, "notes_on_the_results": {"notes": ["ε∞ is 2.81 and ε₀ is 6.23, and 1/ε∞ − 1/ε₀, as a mean over directions, is 0.195. The longitudinal polar modes that screen most lie between 32 and 83 meV.", "Electrons, at the zone-boundary point k = (0, 0.5, 1): the conductivity mass is 1.8, and α uses ⟨√m⟩² = 2.4. Summed over the polar modes, α is 4.23, and with a mean phonon of 70 meV the length √(ħ/2mω) is 4.8 Å. The polaron is bound by 316 meV, and its mass is 14. With the band's anisotropy, the coupling is taken to add to the polaron's mass as α = 6.16 would in a round band. By direction and band, the masses run from about 1.1 to 43 or more, so one mass stands for them only roughly. The polaron's mass is unsure, since at so strong a coupling it rises steeply with any error in α, and the carrier may trap itself. None of these numbers for the electrons counts as a value, since in r²SCAN another valley at a point near k = (0, 0, 0.01), or a flat stretch of the band, lies within 0.05 eV of their edge, and the model leaves that out.", "Holes, at the zone-boundary point k = (0, 0, 1.5): the conductivity mass is 8.5, and α uses ⟨√m⟩² = 12, over 2 bands. Summed over the polar modes, α is 9.50, and with a mean phonon of 70 meV the length √(ħ/2mω) is 2.1 Å. The polaron is bound by 872 meV, and its mass is 3800. With the band's anisotropy, the coupling is taken to add to the polaron's mass as α = 13.19 would in a round band. The bands' mixing, which is left out, would make the polaron heavier. By direction and band, the masses run from about 2.5 to 45 or more, so one mass stands for them only roughly. The polaron's binding and mass are unsure, since so strongly coupled a carrier may well trap itself and hop, which a large polaron's model doesn't describe. None of these numbers for the holes counts as a value, since in r²SCAN another valley at a point near k = (0.42, −0.25, 1.19), or a flat stretch of the band, lies within 0.05 eV of their edge, and the model leaves that out."]}, "run_times": {"this_property": ["r²SCAN DFPT Γ-point phonons, permittivity and Born charges with their ground state (8 atoms, 162 k-points, further k-points of its own for the field's response): 23 s on 16 vCPUs (AMD EPYC).", "r²SCAN single point with band energies, 6 runs (8 atoms, 98 k-points): from 4 s (bands at 3 k-points) to 16 s (bands at 189 k-points) on 4 vCPUs (AMD EPYC), summing to 48 s.", "Together these used 9.3 vCPU-minutes."]}}